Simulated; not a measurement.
{"step": "N2H4* + O* → NH2NH* + OH*", "face": "Mo(321)", "about": "Part of a network of reactions for the thermal atomic layer deposition of Mo on itself. The slab was cut from the crystal at rev-vdW-DF2's lattice (a = 3.149 Å), and is 8.2 Å thick, with its lowest 45% of atoms held. It has narrow (110) terraces, between close-packed steps. In rev-vdW-DF2's tests of this slab with Cl, CO and an adatom, a finer k-mesh than the energies' moved an energy of adsorption by up to 0.02 eV (0.9%), a wider cell (where the site was the same) by 0.010 eV (0.5%), and more held layers by 0.007 eV (0.4%), where the percentages are of those energies' mean size.", "method": "Plane-wave PAW DFT in our DFT code. rev-vdW-DF2 made the structures and vibrations, from starts that learned potentials proposed, and r²SCAN+rVV10, optB88-vdW and RPBE are single points on those structures. optB88-vdW is close kin to rev-vdW-DF2, so their agreement shows little, and RPBE has no dispersion, so it binds large fragments too weakly. A star marks what is adsorbed. Each fragment is alone in its cell on a clean face, where a film that grows is crowded and rough. Energies are electronic, with no zero-point energy unless they say so. The slab is Mo66, with its lowest 30 atoms held, in a cell of 1.11 nm² by 25 Å, with a dipole correction. Its k-mesh is 2×2 shifted for structures and 3×3 for energies, which are extrapolated from a Gaussian smearing of 0.2 eV. Each energy had a search for lower electronic states. rev-vdW-DF2's also tested for a magnet, and the other methods have spin only where it found one. Wavenumbers are with the slab held still, so by the reduced mass the stretch of a bond to one of its atoms is too low, by up to about half where that atom is much the lighter. Reactants and products are each at their lowest found, and apart, from runs that aren't among those timed here. Atoms count as bonded within 1.22 times the sum of their covalent radii plus 0.1 Å, and hollows of different stacking aren't told apart.", "search": "The learned potential PET-MAD began 18 scans and 40 guesses with the bonds half made, and refined the lowest, which it also tried at 24 other places. Another learned potential climbed from 32 copies of the lowest tops. DFT tried 3 of the lowest paths, and a lower one may exist. Moves between sites and conformers are taken to be faster than the step. One calculator jumped between all these structures, which is the likely cause of any warning on its trajectory's energy.", "known_errors": ["Against 15 barriers of small molecules on Ru, Rh, Ir and NiAl, derived from measurements (three are those of functionals that match molecular beams, one of them RPBE), the mean absolute error was 0.41 eV (46% of the mean size) in rev-vdW-DF2, 0.50 (55%) in r²SCAN+rVV10, 0.35 (39%) in optB88-vdW and 0.16 (18%) in RPBE. On average rev-vdW-DF2 put the 7 from the gas 0.56 eV (77%) too low, the 5 splittings on the surface 0.29 eV (31%) too low and the 3 recombinations 0.28 eV (22%) too high. In rev-vdW-DF2, 29 differences between them of over 0.2 eV (0.87 on average) were 58% off, and 86% had the right sign. So rev-vdW-DF2 missed our pass mark (0.2 eV and 25%, with differences under 50% off and 85% right in sign). RPBE met it. Trends between faces are barely tested. No measured case had a halogen, a precursor or a large ligand, or was on Mo or a silicide.", "A random 162 steps were searched again on PET-MAD alone, about three times as hard and from another seed. In rev-vdW-DF2 its top was over 0.1 eV lower (about 14% of a typical barrier) in 24, and that much higher in 11. Only 10 of the lower ones were converged saddles that lead to the products, and those were at most 0.5 eV lower.", "As a test of the program alone, VASP made r²SCAN+rVV10 single points on the same structures for 1099 steps of smaller fragments without spin. Its barriers differed from our DFT code's by a mean 0.004 eV (0.6% of their mean size), and by at most 0.03."], "outcome": "The top is a saddle that was converged on DFT's forces, with a negative curvature along its mode. DFT relaxations from its two sides gave the structures before and after it. Those could stop at 0.05 eV/Å, so either may be a shelf and no true minimum.", "top_above_the_reactants_eV": {"rev-vdW-DF2": 0.42, "r²SCAN+rVV10": 0.51, "optB88-vdW": 0.42, "RPBE": 0.52, "range": "0.10 eV, 21% of their mean size (0.09 eV without RPBE)"}, "reaction_energy_eV": {"rev-vdW-DF2": -0.36, "r²SCAN+rVV10": -0.39, "optB88-vdW": -0.37, "RPBE": -0.37, "range": "0.03 eV, 8% of their mean size (0.03 eV without RPBE)", "signs": "agree"}, "rates": {"about": "By transition-state theory, at kT/h over the highest in free energy of the top and the two sides, with no tunnelling, diffusion or count of equivalent paths. Where two fragments meet, a constant is per site, and is to be multiplied by both coverages. The adsorbate's atoms vibrate harmonically on a rigid slab, with imaginary modes and those under 50 cm⁻¹ raised to that, which understates the entropy of what is loosely bound.", "°C": [200, 300, 400], "forward": {"rev-vdW-DF2_zero_point_change_to_the_top_eV": -0.12, "rev-vdW-DF2_prefactor_over_the_top_at_300_°C_per_s": "1.6e+12", "log10_rate_constant_per_s": {"rev-vdW-DF2": [9.0, 9.6, 10.0], "r²SCAN+rVV10": [8.1, 8.8, 9.3], "optB88-vdW": [9.0, 9.6, 10.0], "RPBE": [8.0, 8.7, 9.2], "range": [1.0, 0.9, 0.8], "range_without_RPBE": [0.9, 0.8, 0.7]}}, "backward": {"rev-vdW-DF2_zero_point_change_to_the_top_eV": -0.09, "rev-vdW-DF2_prefactor_over_the_top_at_300_°C_per_s": "2.9e+12", "log10_rate_constant_per_s": {"rev-vdW-DF2": [5.1, 6.4, 7.3], "r²SCAN+rVV10": [3.8, 5.3, 6.3], "optB88-vdW": [5.0, 6.3, 7.2], "RPBE": [3.9, 5.4, 6.5], "range": [1.3, 1.1, 1.0], "range_without_RPBE": [1.3, 1.1, 1.0]}}}, "in_rev-vdW-DF2": {"apart": {"N2H4*": "N to 1 Mo (×2)", "O*": "O to 3 Mo", "NH2NH*": "N to 2 Mo; N to 1 Mo", "OH*": "O to 2 Mo"}, "along_the_path": {"before": {"eV_against_the_top_on_the_structures_mesh": -0.48, "parting_N1–H3_Å": 1.04, "forming_H3–O7_Å": 2.01, "bonded": "N to 1 Mo (×2); O to 2 Mo"}, "top": {"eV_against_the_top_on_the_structures_mesh": 0.0, "parting_N1–H3_Å": 1.44, "forming_H3–O7_Å": 1.13, "bonded": "N to 1 Mo (×2); O to 2 Mo"}, "after": {"eV_against_the_top_on_the_structures_mesh": -0.04, "parting_N1–H3_Å": 1.9, "forming_H3–O7_Å": 1.0, "bonded": "N to 1 Mo (×2); O to 2 Mo"}}, "at_the_top": {"bonds_to_the_slab_Å": {"N1–Mo(s)": [2.17], "N4–Mo(s)": [2.27], "O7–Mo(s)": [2.05, 2.08]}, "own_bonds_Å": {"N1–H2": 1.03, "N1–N4": 1.45, "N4–H5": 1.03, "N4–H6": 1.04, "H3–O7": 1.13}, "bader_charge_e": -1.08, "bader_charges_e": {"N1": -0.8, "H2": 0.35, "H3": 0.55, "N4": -0.75, "H5": 0.36, "H6": 0.36, "O7": -1.15}, "work_function_eV": {"clean": 4.45, "with_it": 4.11}, "d_band_centre_of_the_bonded_atoms_when_clean_eV": -0.18, "largest_move_of_a_slab_atom_Å": 0.11, "wavenumbers_cm-1": "578i 147 179 219 304 358 427 517 560 646 811 920 1059 1185 1311 1340 1431 1543 3163 3318 3328", "structure_Å": "N1 0.00 0.00 1.40; H2 -0.82 -0.12 2.01; H3 0.91 1.07 1.71; N4 0.80 -1.21 1.41; H5 1.41 -1.25 2.24; H6 0.19 -2.05 1.39; O7 1.67 1.88 1.55; Mo(s) -0.26 0.60 -0.67; Mo(s) 1.78 -1.30 -0.64; Mo(s) 0.82 3.02 0.08; Mo(s) 2.86 1.08 0.05"}}, "run_times": ["a search for a fragment's poses with the learned potential PET-MAD (72 atoms): 180 s on 16 vCPUs (AMD EPYC).", "a search for a step's saddles with the learned potential PET-MAD (73 atoms): 993 s on 16 vCPUs (AMD EPYC).", "rev-vdW-DF2 search for a saddle and its ends in our DFT code, with the learned potential PET-MAD choosing the steps (73 atoms): 863 s on 16 vCPUs (AMD EPYC).", "rev-vdW-DF2 relaxation of a slab in our DFT code (66 atoms): 29 s on 16 vCPUs (AMD EPYC).", "rev-vdW-DF2 single point on a slab in our DFT code, with a search for lower electronic states, 3 runs (66 to 73 atoms): 16 to 542 s each on 16 vCPUs (AMD EPYC).", "r²SCAN+rVV10 single point on a slab in our DFT code, with a search for lower electronic states, 2 runs (66 to 73 atoms): 117 to 221 s each on 16 vCPUs (AMD EPYC).", "optB88-vdW single point on a slab in our DFT code, with a search for lower electronic states, 2 runs (66 to 73 atoms): 36 to 98 s each on 16 vCPUs (AMD EPYC).", "RPBE single point on a slab in our DFT code, with a search for lower electronic states, 2 runs (66 to 73 atoms): 34 to 77 s each on 16 vCPUs (AMD EPYC, Intel Xeon).", "searches for saddles and their ends with a learned potential, and not DFT (73 atoms): 18 s on one shared H100.", "rev-vdW-DF2 force constants of an adsorbate by finite differences in our DFT code, 2 runs (73 atoms): 421 to 481 s each on 16 vCPUs (AMD EPYC)."]}